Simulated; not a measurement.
{"formula": "YMg4Au2", "space_group": "P4_2/mnm", "property": "optical response and colour of a metal", "method": {"name": "r²SCAN", "program": "dft", "known_error": "In our tests on 21 metals, its reflectance near 633 nm missed the measured one by 4 percentage points in the median, but by 19 to 28 in copper, TiN and AuAl₂, and in an earlier test by 38 in VN."}, "notes": ["The spectrum is that of independent particles, without local fields or spin–orbit coupling. The free electrons' damping isn't calculated, but taken as 0.1 eV. The transitions between bands are smeared by 0.1 eV, and their lifetimes, which would smooth peaks and dips, are left out.", "A reflectance is a flat surface's at normal incidence, and the colour is that of its mirror reflection in daylight. They and ε are means over polarisations. The film is free-standing and has that mean ε, and the sunlight is AM1.5G. The sphere is far smaller than the wavelength, and a value for a range is a mean over photon energy.", "r²SCAN puts the filled d bands of Au too high, so any transitions from them begin too low, in a true metal by some tenths of an eV.", "The lowest plasmon is taken as the first energy at which ε₁ rises through zero with an ε₂ under 2, or under 5 if that zero is sharp. The strongest peak of energy loss can lie far higher. Over 8 eV ε₁ often grazes zero, so the plasmon can be many eV wide, and another zero could have counted. Its energy hasn't been tested against measurement."], "values": {"unscreened_plasma_energy_of_free_electrons_eV": 4.62, "least_unscreened_plasma_energy_over_polarisations_eV": 4.07, "polarisation_of_plasmon_and_onset": "along c", "lowest_plasmon_eV": 11.49, "interband_onset_eV": null, "reflectance_percent": {"450 nm": 61, "550 nm": 72, "633 nm": 76, "650 nm": 76}, "permittivity_at_633_nm": {"ε1": -17, "ε2": 14}, "interband_ε2": {"0.5 eV": 90, "0.75 eV": 70, "1 eV": 40, "1.25 eV": 31, "1.5 eV": 29, "2 eV": 13, "3 eV": 8.2, "5 eV": 4.2}, "plasmonic_quality_−ε1/ε2_at_633_nm": 1.2, "colour_CIELAB": {"L*": 88, "a*": 1, "b*": 9, "C*": 9}, "sunlight_absorbed_by_an_opaque_piece_percent": 27, "daylight_through_a_10_nm_film_percent": 32, "width_of_hyperbolic_range_eV": 0.0, "absorption_of_a_small_sphere_in_water_um2_per_um3": {"400 to 700 nm": 21, "700 to 1350 nm": 3.5}, "mean_interband_ε2_from_800_to_2500_nm": 51}, "structure": {"cell": {"a": 8.566, "c": 4.098}, "sites": [["Y", "2a", 0, 0, 0], ["Mg", "8i", 0.1665, 0.592, 0], ["Au", "4f", 0.3052, 0.3052, 0]], "relaxed_in": "r²SCAN", "starting_structure": "a calculated one from the Alexandria database"}, "ground_state": {"method": "r²SCAN", "program": "dft", "energy_above_hull_meV_per_atom": 44, "magnetic_order": "none"}, "notes_on_the_results": {"notes": ["The free electrons' plasma energy is 4.62 eV (4.1 across c and 5.5 along c). The plasmon is given for light polarised along c, where the crystal conducts best. With the transitions between bands, the lowest plasmon lies at 11.49 eV, where that polarisation's ε₁ rises through zero and ε₂, with the free electrons' part, is 0.71.", "For light polarised along c, the ε₂ of the transitions between bands is already over 1 at 0.3 eV, the lowest energy that is looked at, so no onset is given. A clear window, in which it stays under 1 just above the plasmon, is looked for only where the plasmon lies under 5 eV.", "The absorption of a small sphere of it in water has no strong, clear peak between 0.5 and 5 eV, but rises to 110 μm² per μm³ by 5 eV. The sphere's plasmon needs ε₁ near −3.5 and a small ε₂."]}, "run_times": {"this_property": ["r²SCAN single point with independent-particle optics (14 atoms, 192 k-points, 96-point k-mesh for the optics, 188 bands, k·p interpolation between the k-points): 2.0 min on 4 vCPUs (AMD EPYC)."]}}